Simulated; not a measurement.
{"formula": "Ba3P4", "space_group": "Fdd2", "property": "surface energy and band edges", "of": {"face": "(1 0 1)", "terminations": ["Ba (out of 3 Ba), with P at 0.67 Å beneath it as cut", "P, with 2 Ba (out of 3 Ba) at 0.36 Å and 2 P at 0.87 Å beneath it as cut"]}, "method": {"name": "r²SCAN+rVV10 on a slab", "program": "dft"}, "notes": ["The cut isn't flat, but goes round some atoms.", "The cut breaks 16.4 Ba–P (3.25 to 3.46 Å) bonds per nm², for the two new faces together.", "The slab's two sides differ, so its energy and stress are their means, and any pair of numbers is in the order of the terminations.", "The slab is bare and stoichiometric. A learned potential (PET-OMat) chose its cut."], "caution": "Some of these results are doubtful; see the notes after them.", "values": {"mean_surface_energy_J_per_m2": null, "ionisation_energy_eV": null, "electron_affinity_eV": null}, "structure": {"cell": {"a": 14.838, "b": 18.179, "c": 6.19}, "sites": [["Ba", "8a", 0, 0, 0], ["Ba", "16b", 0.0055, 0.1692, 0.4922], ["P", "16b", 0.0778, 0.4968, 0.0068], ["P", "16b", 0.097, 0.1729, 0.98]], "relaxed_in": "r²SCAN+rVV10", "starting_structure": "a measured one from the Crystallography Open Database", "slab": {"atoms": 84, "thickness_A": 17.1, "surface_cell": {"a": 8.04, "b": 18.18, "gamma": 90.0}}}, "ground_state": {"method": "r²SCAN+rVV10", "program": "dft", "energy_above_hull_meV_per_atom": 0, "magnetic_order": "none"}, "notes_on_the_results": {"notes": ["As cut, the slab seems to have an electric field inside, from a polar cut or from charge that passes between its sides, and it wasn't relaxed. Another termination of this face needn't have one. Such a field tilts a slab's levels, and makes its energy depend on its thickness. So its figures are unreliable, and none is given as a value.", "The remaining notes are on the crystal's structure and ground state.", "At its size, the gap in r²SCAN+rVV10 is typically 20 to 40% too narrow, by our tests, and can be under half the real one."], "on_the_method": {"known_error": "None applies, since it gives no value."}}, "run_times": {"this_property": ["The learned potential PET-OMat, first guess at the structure, which DFT may not use (14 atoms): 8 s on 4 vCPUs (Intel Xeon).", "The learned potential PET-OMat, screening and relaxations of candidate slabs, 4 runs (at most 128 atoms): from 26 s (1 face) to 3.7 min (16 faces) on 16 vCPUs, summing to 7.2 min.", "r²SCAN+rVV10 relaxation in a fixed cell, 6 runs (cell with vacuum): from 35 s (28 atoms, 12 k-points, 6 steps) to 52 s (28 atoms, 8 k-points, 5 steps) on 16 vCPUs, summing to 4.2 min.", "r²SCAN+rVV10 single point, 10 runs: from 18 s (28 atoms, 6 k-points, cell with vacuum) to 1.7 min (84 atoms, 21 k-points, cell with vacuum) on 16 vCPUs (AMD EPYC), summing to 7.1 min.", "r²SCAN+rVV10 single point, 6 runs: from 25 s (14 atoms, 75 k-points) to 52 s (14 atoms, 90 k-points) on 4 vCPUs (AMD EPYC), summing to 3.5 min.", "r²SCAN+rVV10 single point with band energies, 3 runs (42 atoms, cell with vacuum): from 59 s (15 k-points, bands at 14 k-points) to 76 s (15 k-points, bands at 17 k-points) on 16 vCPUs (AMD EPYC), summing to 3.5 min.", "r²SCAN+rVV10 single point with band energies, 2 runs (14 atoms, bands at 1 k-point): 15 s (45 k-points) and 19 s (75 k-points) on 4 vCPUs (AMD EPYC).", "HSE06 single point with band energies (14 atoms, 45 k-points, bands at 3 k-points): 47 s on 16 vCPUs (AMD EPYC).", "HSE06 single point, 3 runs (28 atoms, 6 k-points, cell with vacuum): 3.3 to 13 min each on 16 vCPUs (AMD EPYC), summing to 20 min.", "Together these used 12 vCPU-hours.", "These runs were for 4 cuts of its faces together."]}}